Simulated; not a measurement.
{"formula": "Cs3RbCd2F9", "space_group": "P-3m1", "property": "plasma frequency and Fermi velocity", "method": {"name": "r²SCAN", "program": "The DFT code and BoltzTraP2 26.3.1", "known_error": "In our tests on 28 metals, its plasma frequencies missed the measured ones by 13% in the median and were mostly too high, most of all in the magnets Fe and FeSn, at 1.7 and 2.6 times the measured."}, "notes": ["BoltzTraP2 interpolated the bands from 231 irreducible k-points. The sums over the Fermi surface are at 300 K, without spin–orbit coupling. The plasma frequency is Drude's, unscreened. All electrons are taken to have one mean free path λ, which isn't calculated. Correlations that make electrons heavier are left out.", "These are the figures of the magnetic order that is given, and can change much with that order.", "The remaining notes are on the crystal's structure and ground state.", "Without a U, r²SCAN can turn an insulating oxide or halide with moments into a metal.", "r²SCAN can give a metal moments that are too large, or that the real one lacks, and can choose the wrong order."], "caution": "The crystal's structure or ground state is in some doubt; see the notes after the results.", "values": {"plasma_frequency_eV": 0.76, "rms_fermi_velocity_1e5_m_per_s": 1.31, "resistivity_times_mean_free_path_1e-16_ohm_m2": 119, "lowest_plasma_frequency_eV": 0.7, "highest_plasma_frequency_eV": 0.79, "resistivity_times_mean_free_path_along_best_axis_1e-16_ohm_m2": 116, "resistivity_times_mean_free_path_along_worst_axis_1e-16_ohm_m2": 126, "spin_polarisation_of_current_percent": -100}, "structure": {"cell": {"a": 6.514, "c": 8.153}, "sites": [["Cs", "1a", 0, 0, 0], ["Cs", "2d", "1/3", "2/3", 0.3406], ["Rb", "1b", 0, 0, 0.5], ["Cd", "2d", "1/3", "2/3", 0.8544], ["F", "3e", 0.5, 0, 0], ["F", "6i", 0.1801, 0.8199, 0.7006]], "relaxed_in": "r²SCAN", "starting_structure": "a calculated one from the Alexandria database"}, "ground_state": {"method": "r²SCAN", "program": "dft", "energy_above_hull_meV_per_atom": 20, "magnetic_order": "ferromagnetic", "kind_of_order_is_decided_in_this_method": false}, "notes_on_the_results": {"notes": ["The plasma frequency is 0.79 eV in the ab plane and 0.70 along c, with a root mean square of 0.76.", "The resistivity times λ is 116 × 10⁻¹⁶ Ω m² in the ab plane and 126 along c, with a harmonic mean of 119.", "The mean plasma frequency is 0.00 eV for the majority spin and 0.76 eV for the minority spin, which add in squares. In these sums the two spins have 0.00 and 0.26 states per eV and atom. With one relaxation time, the current's spin polarisation is 100%, in favour of the minority spin.", "The remaining notes are on the crystal's structure and ground state.", "The magnetic order is undecided, since a rougher run with opposed spins, which are slight within the atomic spheres, ended near or below parallel spins and wasn't followed up.", "The ground state's Fermi level lies about 0.2 eV below a gap of about 5.0 eV, with 1 hole between them for every 15 atoms."]}, "run_times": {"this_property": ["r²SCAN single point with band energies, 5 runs (15 atoms, 384 k-points, spin-polarised): from 10 s (bands at 38 k-points) to 59 s (bands at 320 k-points) on 16 vCPUs, summing to 3.0 min.", "BoltzTraP2, band interpolation and Boltzmann transport, 3 runs (15 atoms, 6 bands): from 3 s (38 irreducible k-points) to 3 s (231 irreducible k-points) on 4 vCPUs (AMD EPYC), summing to 9 s.", "Together these used 49 vCPU-minutes."]}}